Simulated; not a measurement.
{"formula": "YAlGeO5", "space_group": "Pbam", "property": "elastic stiffness", "method": {"name": "r²SCAN, from the stresses under strains of about 1% with the atoms relaxed, at 0 K", "program": "dft", "known_error": "In our tests of r²SCAN on semiconductors and insulators without moments, the bulk modulus was typically 6% from the measured one (167 crystals), and the shear modulus 4%, mostly too high (57)."}, "notes": ["The constants are the independent ones, in Voigt's notation, with x along a and y in the plane of a and b.", "The first three moduli are a polycrystal's, as Hill's means of Reuss's and Voigt's bounds, and they give the sound speeds and the Debye temperature. The hydrostatic bulk modulus is a single crystal's, in the limit of zero pressure. The minimum conductivity is Cahill's estimate of what vibrations alone would carry in the same solid fully disordered, at high temperature, and isn't the crystal's.", "An elastically stable crystal can still have unstable vibrations.", "The remaining notes are on the crystal's structure and ground state.", "The gap in r²SCAN is typically 20 to 30% too narrow, by our tests."], "structure": {"cell": {"a": 7.242, "b": 8.335, "c": 5.611}, "sites": [["Y", "4g", 0.1427, 0.3261, 0], ["Al", "4e", 0, 0, 0.2497], ["Ge", "4h", 0.1194, 0.6441, 0.5], ["O", "4f", 0, 0.5, 0.2861], ["O", "4g", 0.1614, 0.0534, 0], ["O", "4h", 0.1542, 0.0693, 0.5], ["O", "8i", 0.1058, 0.7875, 0.2545]], "relaxed_in": "r²SCAN", "starting_structure": "a calculated one from the Materials Project"}, "values": {"bulk_modulus_GPa": 198, "shear_modulus_GPa": 107, "young_modulus_GPa": 273, "poisson_ratio": 0.27, "elastically_stable": true, "elastic_constants_GPa": {"C11": 286, "C12": 130, "C13": 117, "C22": 375, "C23": 126, "C33": 387, "C44": 87.5, "C55": 112, "C66": 118}, "density_g_per_cm3": 5.27, "hydrostatic_bulk_modulus_GPa": 196, "bulk_modulus_bounds_GPa": [196, 199], "shear_modulus_bounds_GPa": [106, 109], "universal_anisotropy_index": 0.14, "bulk_over_shear_modulus": 1.84, "young_moduli_along_x_y_z_GPa": [226, 301, 322], "linear_compressibilities_along_x_y_z_per_TPa": [2.27, 1.4, 1.44], "longitudinal_sound_speed_km_per_s": 8.05, "transverse_sound_speed_km_per_s": 4.52, "mean_sound_speed_km_per_s": 5.03, "debye_temperature_K": 682, "minimum_lattice_thermal_conductivity_W_per_m_K": 2.0}, "ground_state": {"method": "r²SCAN", "program": "dft", "energy_above_hull_meV_per_atom": 0, "magnetic_order": "none"}, "run_times": {"this_property": ["r²SCAN relaxation in a fixed cell for the elastic constants, 7 runs (32 atoms, 60 k-points): from 17 s (2 steps) to 33 s (5 steps) on 16 vCPUs (AMD EPYC), summing to 3.3 min."]}}